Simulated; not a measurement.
{"formula": "Ag3TcBr2F6", "space_group": "C2/m", "property": "magnetic ground state among collinear orders", "method": {"name": "r²SCAN", "program": "dft", "known_error": "On oxides and halides that come out as metals without a U in our tests, it told rightly whether a magnet has a net moment or is an antiferromagnet in 25 of 44, and gave moments to 32 of 38 that have no magnetic order. Its competing phases and elements may have used any of our builds. Put on one zero, their energies agreed within 0.13 meV per atom in nine of ten, but about one magnetic run in fifty ended in another state."}, "notes": ["The moments are spins alone, and a site's is that within a sphere whose radius is about 0.4 of its atom's shortest bond. That holds only a third to three quarters of a 4d or 5d ion's spin.", "A label such as Ag1 counts that element's sites, in the structure's order.", "The polarisation is averaged over about 0.1 eV.", "Without a U, r²SCAN can turn an insulating oxide or halide with moments into a metal.", "r²SCAN can give a metal moments that are too large, or that the real one lacks, and can choose the wrong order."], "caution": "Some of these results are doubtful; see the notes after them.", "values": {"magnetic_order": "ferromagnetic", "kind_of_order_is_decided_in_this_method": true, "net_moment_μB_per_formula_unit": 2.0, "magnetisation_T": 0.11, "site_moments_μB": {"Ag1": -0.1, "Ag2": -0.09, "Tc": 1.44, "Br": -0.07, "F1": 0.04, "F2": 0.05}, "spin_polarisation_at_fermi_level_percent": 97, "list_of_orders": [{"order": "parallel spins", "energy_meV_per_magnetic_atom": 0}, {"order": "spins opposed in all of the Tc–Tc pairs at 4.80 Å, none at 6.71 Å and none at 7.47 Å", "energy_meV_per_magnetic_atom": 5.2}, {"order": "spins opposed in none of the Tc–Tc pairs at 4.80 Å, half at 6.71 Å and 1/4 at 7.47 Å", "energy_meV_per_magnetic_atom": 11.0}, {"order": "spins opposed in all of the Tc–Tc pairs at 4.80 Å, all at 6.71 Å and half at 7.47 Å", "energy_meV_per_magnetic_atom": 14.0}]}, "structure": {"cell": {"a": 13.344, "b": 6.706, "c": 4.805, "beta": 88.8}, "sites": [["Ag", "2a", 0, 0, 0], ["Ag", "4f", 0.25, 0.25, 0.5], ["Tc", "2d", 0, 0.5, 0.5], ["Br", "4i", 0.1887, 0, 0.1382], ["F", "4i", 0.3811, 0, 0.7245], ["F", "8j", 0.0626, 0.2946, 0.7141]], "relaxed_in": "r²SCAN", "starting_structure": "a calculated one from the Alexandria database"}, "ground_state": {"method": "r²SCAN", "program": "dft", "energy_above_hull_meV_per_atom": 0}, "notes_on_the_results": {"notes": ["By their coarse meshes of k-points, the list's energies can be several meV off.", "This is the lowest state found from 14 collinear starts. The list's distances and energies, per Tc, are from rougher runs with fewer k-points, on the structure relaxed from parallel spins. With the two compared states relaxed and with the full k-points, the best other state lies 6.3 meV per Tc higher. The list leaves out further states, from +22 up.", "The ground state's Fermi level lies about 0.5 eV below a gap of about 1.5 eV, with 1 hole between them for every 12 atoms. The minority spin has a gap of 2.06 eV, with the Fermi level within 0.05 eV of its lower edge."]}}